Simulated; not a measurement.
{"material": "amorphous Nb₀.₇Hf₀.₃O₂.₃₅ on GaN", "family": "amorphous insulators on GaN and silicon carbide", "design": {"channel": "GaN", "host": "Nb", "guest": "Hf", "share": 0.3, "nitrogen": 0}, "what": "one cell of amorphous Nb₀.₇Hf₀.₃O₂.₃₅", "formula": "Hf9Nb20O68", "method": "Quenched from the melt with the learned potential PET-MAD, which also gave the vibrations, and relaxed with its cell in r²SCAN (our DFT code). The gap with vibrations is from one snapshot, so its difference from the gap at rest is noisy. A gap is at Γ. It passes over one filled level for every 20 anions, and up to as many empty ones that are spread over fewer than ten atoms. The number of empty levels that are passed over is 0 in r²SCAN, 0 in HSE06, and in dielectric-dependent PBE0 0 at rest and 3 in the snapshot. So those four gaps may not all end on the same level. With no empty level passed over in each, and the same filled ones, the gaps would be 3.68, 4.72, 5.52 and 5.02 eV. Our DFT code is version 0.2.0, and VASP is version 6.6.1, in our patched build r10. PET-MAD gives forces in two ways, as the gradient of its energy and by a quicker direct prediction, which needn't agree with it. This cell was quenched with the gradient, and the glasses in the method's own check against measurements with the direct forces. The optical permittivity is from r²SCAN in VASP.", "check_against_measurements": {"summary": "Barriers for holes were compared with 18 photoemission values from three groups, mostly of simple oxides on GaN. A change of insulator within one group's values was 0.63 eV off, against 1.03 eV for predicting no change, but among the metal oxides alone it was hardly better than predicting no change. Barriers for electrons failed the same check (1.6 eV off, no better than no change), and oxynitrides, the interface's own dipole and the other properties are unchecked.", "properties": {"barrier for holes": {"bar": "missed, with an error in a change of 0.63 eV, where 0.5 was allowed and predicting no change gives 1.03", "least_change_taken_as_resolved": "0.65 eV"}}, "failed": {"barrier for electrons": "an error in a change of 1.63 eV, against a bar of 0.50 and 1.60 for predicting no change"}}, "known_limit": "Against 12 measured cases on GaN and SiC, ten of this method's conduction edges were within about 0.8 eV, as often high as low. MgO's was about 3 eV too low, and that of an oxide of Al and Ti 1.5 eV too high. So a change in the barrier for electrons between insulators was no better than predicting none.", "caveats": ["By our own rule, a cell is partly crystallised if its cations' strongest Bragg peak is over half a perfect crystal's. Glassy ones have 0.15 to 0.4 of it, and some lie between.", "The hybrid's gaps of these glasses can miss those of real films by about 2 eV either way. Silica's is 9.9 eV against a measured 8.9 (Afanas'ev and Stesmans, 2000), and MgO's barriers on GaN are 2.3 eV for holes and 0.1 for electrons, against a measured 1.2 and 2.8 (Supardan and colleagues, 2019)."], "quench_ps": 14.7, "partly_crystallised": false, "density_g_cm3": 5.098, "optical_permittivity_zz": 3.945, "gap_ev": {"r2scan": 3.676, "hse06": 4.718, "dielectric_dependent_pbe0": 5.517, "dielectric_dependent_pbe0_with_vibrations": 5.432}, "cations": {"Hf": {"anions_around": 6.222, "median_bond_angstrom": 2.092}, "Nb": {"anions_around": 5.15, "median_bond_angstrom": 1.925}}, "largest_force_left_ev_angstrom": 0.055, "structure_from_learned_potential": {"lattice_angstrom": [[11.415, 0.0, 0.0], [0.0, 11.415, 0.0], [0.0, 0.0, 11.415]], "sites_fractional": [["O", 0.2059, 0.8975, 0.8035], ["Hf", 0.6234, 0.6404, 0.9599], ["Hf", 0.0211, 0.4338, 0.0576], ["Hf", 0.3889, 0.2301, 0.6368], ["O", 0.43, 0.0534, 0.5419], ["O", 0.4758, 0.2426, 0.9802], ["O", 0.19, 0.6881, 0.3315], ["Nb", 0.7058, 0.2199, 0.6323], ["O", 0.4283, 0.9253, 0.8797], ["Nb", 0.6067, 0.8907, 0.8647], ["O", 0.3562, 0.4908, 0.3536], ["O", 0.2325, 0.9557, 0.4308], ["Nb", 0.4481, 0.0763, 0.9733], ["O", 0.5474, 0.7892, 0.0517], ["O", 0.5783, 0.4731, 0.9029], ["O", 0.5579, 0.2367, 0.6958], ["O", 0.9851, 0.2687, 0.1408], ["Nb", 0.377, 0.0106, 0.3682], ["O", 0.7338, 0.335, 0.5272], ["O", 0.9765, 0.7982, 0.8536], ["O", 0.3815, 0.6401, 0.1793], ["Hf", 0.065, 0.8248, 0.7022], ["O", 0.0729, 0.7927, 0.5241], ["Nb", 0.2873, 0.5854, 0.0675], ["O", 0.5087, 0.6027, 0.4724], ["Nb", 0.5231, 0.6777, 0.6098], ["Nb", 0.5669, 0.9573, 0.5545], ["O", 0.9437, 0.3757, 0.9106], ["O", 0.1867, 0.525, 0.5259], ["O", 0.3301, 0.134, 0.7723], ["O", 0.5276, 0.7303, 0.8304], ["O", 0.0503, 0.1018, 0.9499], ["O", 0.2333, 0.1853, 0.541], ["O", 0.0027, 0.3045, 0.5642], ["Nb", 0.2364, 0.5232, 0.6743], ["Nb", 0.0835, 0.1563, 0.5758], ["O", 0.0248, 0.6009, 0.9875], ["O", 0.0775, 0.008, 0.665], ["O", 0.6751, 0.4777, 0.3176], ["Nb", 0.5374, 0.8562, 0.1994], ["O", 0.8816, 0.7745, 0.1193], ["O", 0.586, 0.5504, 0.1103], ["O", 0.3646, 0.1479, 0.2858], ["Nb", 0.9744, 0.3539, 0.754], ["Nb", 0.1335, 0.1738, 0.065], ["Nb", 0.9673, 0.1647, 0.2792], ["Nb", 0.9042, 0.7068, 0.9663], ["O", 0.0002, 0.1143, 0.4351], ["O", 0.2923, 0.6922, 0.9434], ["Nb", 0.1347, 0.8281, 0.3838], ["O", 0.8184, 0.8142, 0.389], ["O", 0.2072, 0.3309, 0.319], ["O", 0.1893, 0.6961, 0.7157], ["O", 0.6941, 0.9152, 0.1977], ["O", 0.4394, 0.2898, 0.4704], ["Nb", 0.7675, 0.3924, 0.2196], ["Nb", 0.37, 0.3183, 0.3294], ["O", 0.114, 0.4573, 0.7608], ["O", 0.6374, 0.9328, 0.7122], ["O", 0.441, 0.83, 0.6294], ["O", 0.3912, 0.6144, 0.6992], ["O", 0.8696, 0.05, 0.2311], ["O", 0.7321, 0.803, 0.9228], ["Hf", 0.889, 0.4238, 0.4902], ["O", 0.6287, 0.8038, 0.516], ["Nb", 0.7861, 0.7276, 0.5451], ["O", 0.8946, 0.4635, 0.6682], ["O", 0.2686, 0.0936, 0.9925], ["O", 0.8414, 0.594, 0.481], ["O", 0.877, 0.4854, 0.1506], ["O", 0.4779, 0.375, 0.2126], ["O", 0.4794, 0.0219, 0.1145], ["O", 0.6807, 0.3235, 0.1006], ["O", 0.0062, 0.4691, 0.3716], ["O", 0.7904, 0.5938, 0.9371], ["O", 0.8347, 0.2318, 0.7295], ["Nb", 0.5329, 0.3899, 0.0324], ["Hf", 0.1696, 0.5079, 0.3452], ["Hf", 0.1785, 0.0703, 0.8219], ["O", 0.3727, 0.8888, 0.2575], ["O", 0.6857, 0.0766, 0.5452], ["O", 0.1561, 0.5206, 0.1571], ["O", 0.021, 0.8798, 0.2813], ["O", 0.8531, 0.2936, 0.3297], ["O", 0.5701, 0.7258, 0.2846], ["O", 0.3303, 0.3871, 0.6796], ["Nb", 0.8481, 0.8771, 0.2457], ["Hf", 0.3428, 0.7768, 0.7966], ["O", 0.8878, 0.7962, 0.644], ["Hf", 0.511, 0.5582, 0.2882], ["O", 0.1632, 0.3254, 0.0196], ["O", 0.679, 0.6447, 0.6539], ["O", 0.3706, 0.4604, 0.0155], ["O", 0.5397, 0.9597, 0.3796], ["O", 0.1145, 0.1084, 0.2193], ["O", 0.6101, 0.0443, 0.9249], ["O", 0.0899, 0.2143, 0.7433]]}, "structure_after_r2scan": {"lattice_angstrom": [[11.407, -0.008, -0.04], [-0.008, 11.369, 0.052], [-0.04, 0.052, 11.435]], "sites_fractional": [["O", 0.2074, 0.8979, 0.8021], ["Hf", 0.6251, 0.6403, 0.9604], ["Hf", 0.0208, 0.4335, 0.0573], ["Hf", 0.3897, 0.2291, 0.638], ["O", 0.4303, 0.0535, 0.5403], ["O", 0.4726, 0.2446, 0.9798], ["O", 0.1873, 0.6892, 0.3278], ["Nb", 0.7067, 0.2169, 0.6319], ["O", 0.4298, 0.9247, 0.879], ["Nb", 0.6084, 0.8928, 0.8646], ["O", 0.3557, 0.4914, 0.3519], ["O", 0.2339, 0.955, 0.4303], ["Nb", 0.4472, 0.0773, 0.9691], ["O", 0.549, 0.7886, 0.0517], ["O", 0.5761, 0.4754, 0.9045], ["O", 0.5592, 0.2335, 0.696], ["O", 0.9849, 0.2669, 0.1397], ["Nb", 0.3769, 0.0117, 0.3665], ["O", 0.7321, 0.3331, 0.5263], ["O", 0.9785, 0.7995, 0.8546], ["O", 0.3829, 0.6432, 0.1785], ["Hf", 0.0654, 0.8242, 0.7023], ["O", 0.0748, 0.7913, 0.5244], ["Nb", 0.2851, 0.589, 0.0694], ["O", 0.5093, 0.6016, 0.4736], ["Nb", 0.5245, 0.6763, 0.6105], ["Nb", 0.5666, 0.9565, 0.5538], ["O", 0.943, 0.3772, 0.91], ["O", 0.1892, 0.5252, 0.5259], ["O", 0.3315, 0.1323, 0.7749], ["O", 0.53, 0.7313, 0.8307], ["O", 0.0498, 0.0989, 0.9523], ["O", 0.2321, 0.1844, 0.5447], ["O", 0.0028, 0.3044, 0.5641], ["Nb", 0.2381, 0.5227, 0.6746], ["Nb", 0.0815, 0.1559, 0.5763], ["O", 0.0275, 0.6026, 0.9887], ["O", 0.0746, 0.0075, 0.6667], ["O", 0.6766, 0.4778, 0.3185], ["Nb", 0.5363, 0.8558, 0.1981], ["O", 0.8812, 0.7745, 0.1204], ["O", 0.5879, 0.5505, 0.1114], ["O", 0.3633, 0.1495, 0.2828], ["Nb", 0.9748, 0.3532, 0.7549], ["Nb", 0.134, 0.1726, 0.0657], ["Nb", 0.9675, 0.1641, 0.2785], ["Nb", 0.9057, 0.7084, 0.9676], ["O", 0.0004, 0.1137, 0.4345], ["O", 0.2937, 0.6951, 0.9438], ["Nb", 0.134, 0.8284, 0.3837], ["O", 0.817, 0.8152, 0.3887], ["O", 0.2051, 0.3304, 0.322], ["O", 0.1899, 0.6951, 0.716], ["O", 0.6919, 0.9174, 0.1979], ["O", 0.4387, 0.2886, 0.4711], ["Nb", 0.7658, 0.3925, 0.2185], ["Nb", 0.3687, 0.3191, 0.3301], ["O", 0.1151, 0.4558, 0.76], ["O", 0.6385, 0.933, 0.7115], ["O", 0.4422, 0.8295, 0.6288], ["O", 0.3922, 0.614, 0.701], ["O", 0.8681, 0.0508, 0.2288], ["O", 0.7342, 0.8057, 0.9231], ["Hf", 0.887, 0.4235, 0.4905], ["O", 0.6293, 0.8033, 0.516], ["Nb", 0.7867, 0.7278, 0.5445], ["O", 0.8944, 0.4628, 0.6672], ["O", 0.2683, 0.0939, 0.9924], ["O", 0.8398, 0.5941, 0.4802], ["O", 0.8771, 0.4846, 0.1501], ["O", 0.4779, 0.3752, 0.2134], ["O", 0.4788, 0.0199, 0.1097], ["O", 0.6781, 0.3227, 0.1003], ["O", 0.005, 0.47, 0.3729], ["O", 0.7923, 0.5948, 0.9373], ["O", 0.8359, 0.23, 0.7287], ["Nb", 0.5302, 0.3906, 0.034], ["Hf", 0.168, 0.5078, 0.3459], ["Hf", 0.1774, 0.0702, 0.8237], ["O", 0.3722, 0.8898, 0.2565], ["O", 0.6875, 0.0745, 0.5442], ["O", 0.1558, 0.5186, 0.1583], ["O", 0.0188, 0.8821, 0.2832], ["O", 0.8524, 0.2934, 0.3278], ["O", 0.5719, 0.7254, 0.2851], ["O", 0.3324, 0.3858, 0.6796], ["Nb", 0.8465, 0.8776, 0.2451], ["Hf", 0.3437, 0.7769, 0.7965], ["O", 0.8889, 0.7957, 0.6438], ["Hf", 0.5125, 0.5586, 0.289], ["O", 0.1623, 0.3251, 0.0183], ["O", 0.6804, 0.6431, 0.6544], ["O", 0.369, 0.4643, 0.019], ["O", 0.5391, 0.9597, 0.3787], ["O", 0.1142, 0.1064, 0.2201], ["O", 0.609, 0.0481, 0.9203], ["O", 0.0883, 0.2127, 0.7448]]}, "run_times": ["r²SCAN and HSE06 on the channel's crystal in our DFT code (4 atoms): 11 s on 16 vCPUs (Intel Xeon).", "melt and quench of the insulator on the channel with PET-MAD, 10 runs (281 atoms): 1,244 to 2,333 s each on 16 vCPUs (AMD EPYC).", "r²SCAN relaxation of the stack in our DFT code, 10 runs (371 atoms): 464 to 2,233 s each on 16 vCPUs (AMD EPYC, Intel Xeon).", "melt, quench and vibrations of the glass with PET-MAD, on its energy's gradient, 6 runs (97 atoms): 3,056 to 4,097 s each on 4 vCPUs (AMD EPYC).", "r²SCAN relaxation of the glass in our DFT code, 6 runs (97 atoms): 85 to 609 s each on 16 vCPUs (AMD EPYC).", "levels of the glass in our DFT code, once with HSE06 and twice with dielectric-dependent PBE0, 6 runs (97 atoms): 247 to 497 s each on 16 vCPUs (AMD EPYC, Intel Xeon)."]}